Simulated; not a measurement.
{"formula": "ZnCo2O4", "space_group": "Fd-3m", "property": "the electronic and static permittivities, Born charges and optical vibrations at Γ", "method": {"name": "the dielectric response, starting from the crystal as relaxed in RPBE", "program": "our DFT code", "run_in": "RPBE", "as_run": ["Our DFT code calculated the response to a field and the vibrations at Γ by perturbation theory in RPBE, for the relaxed crystal. The k-mesh may be coarse for the vibrations. It wasn't refined further, since a small error in their forces would change the static permittivity by under 4%."], "by_quantity": ["birefringence: RPBE, of the electrons alone, at long wavelengths; in size", "refractive index: RPBE, of the electrons alone, at long wavelengths"], "in_general": "Perturbation theory gives the electronic permittivity and, except in most magnets, the Born charges. Where it can't take the ground state's functional, another stands in. Harmonic vibrations give the ions' part. Against measurements, r²SCAN's electronic permittivity was typically 5% off (HSE06's 2%), at worst 31% high or 66% low, and the top frequency 3%. Across 120 crystals, r²SCAN's static permittivity was typically 4% off below 20, and 21% above. Our DFT code gives the electrons' response and force constants. A repeat uses VASP. Our own scripts take slopes where runs give only forces or Berry phases, impose symmetry and sum rules, find the modes, and apply Gonze and Lee's formulas.", "caveats": ["In our tests r²SCAN's ε∞ was 7% above measurement in GaAs, but 29% in Cu₂O, whose band edge has d states."]}, "notes": ["Our DFT code calculated the response to a field and the vibrations at Γ by perturbation theory in RPBE, for the relaxed crystal. The k-mesh may be coarse for the vibrations. It wasn't refined further, since a small error in their forces would change the static permittivity by under 4%."], "caution": "Some of these results are doubtful; see the notes after them.", "values": {"electronic_permittivity": 9.91, "static_permittivity": 13.3, "refractive_index": 3.148, "birefringence": 0, "lowest_optical_vibration_at_Γ_in_cm⁻¹": 166, "highest_vibration_at_Γ_without_the_longitudinal_shift_in_cm⁻¹": 654, "highest_vibration_at_Γ_with_the_longitudinal_shift_in_cm⁻¹": 654}, "structure": {"origin_choice": 2, "cell": {"a": 8.232}, "sites": [["Zn", "8a", 0.125, 0.125, 0.125], ["Co", "16d", 0.5, 0.5, 0.5], ["O", "32e", 0.2649, 0.2649, 0.2649]], "relaxed_in": "RPBE", "starting_structure": "a calculated one from the Materials Project"}, "notes_on_the_results": {"notes": ["Electronic permittivity ε∞, with the ions held: 9.91. Well below the gap and above the vibrations, the mean gives a refractive index of 3.148. In RPBE, whose gaps are usually too narrow, the least direct gap is only 0.77 eV, so the index and the figures that follow from it may be too large. In our tests r²SCAN's ε∞ was 7% above measurement in GaAs, but 29% in Cu₂O, whose band edge has d states.", "Born charges in e, as means over directions: Zn +2.31, Co +2.16 (principal values +1.55, +1.55 and +3.36), O −1.66.", "Static permittivity, with the ions free and the cell held: 13.3. Of the 3.40 that the ions add to the mean, 1.85 comes from the vibration at 527 cm⁻¹ (kinetic energy 70% O and 30% Co) and 1.08 from that at 183 cm⁻¹ (66% Zn and 25% Co). The polar vibrations' mean frequency, weighted by what each adds and taken over inverse squares, is 287 cm⁻¹.", "Optical vibrations at Γ, without the longitudinal shift, in cm⁻¹: 166 (×3), 183* (×3), 232 (×3), 342 (×2), 361* (×3), 410 (×3), 436 (×2), 440, 471 (×3), 473 (×3), 488 (×2), 527* (×3), 565 (×3), 591* (×3), 633, 654. Those marked * are infrared-active. The lowest one's kinetic energy is 95% Zn, and the highest one's 100% O. With the field that a long polar wave brings, the polar vibrations reach 609 cm⁻¹ at most, so the highest frequency is still the 654 of one that isn't polar."], "on_the_method": {"caveats": ["In RPBE, whose gaps are usually too narrow, the least direct gap is only 0.77 eV, so the index and the figures that follow from it may be too large."]}}, "run_times": {"this_calculation": ["Our DFT code, RPBE DFPT Γ-point phonons, permittivity and Born charges with their ground state (14 atoms, 7×7×7 k-mesh, further k-points of its own for the field's response): 31 s on 16 vCPUs (AMD EPYC)."]}}